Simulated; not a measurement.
{"formula": "CaCuIn3", "space_group": "Pnma", "property": "orbital make-up of the electronic states", "method": {"name": "r²SCAN, with Löwdin's projections of the states", "program": "our DFT code", "known_error": "In our tests on 61 crystals, our DFT code and VASP agreed within 0.05 eV on a centre and 1 point on a share nine times in ten, but another choice of orbitals often changes a share by 10 to 60% of itself, and typically moves a centre by 0.1 eV, or by 0.3 for an early metal's d and 0.7 for a metal's p."}, "notes": ["Our DFT code projects the states on free atoms' orbitals, made orthogonal by Löwdin's method, and our own script averages over energy, so counts and shares are approximate.", "A shell's centre is the mean energy of the middle 80% of its filled states, over all its element's atoms, and its marks are the means around their 10% and 90% points. Its count includes its share of the bonds, so a formally empty shell has one too.", "Energies are from the Fermi level, and states are counted down to −12 eV, or −17 for In 5s and In 5p. A shell may have gaps between its marks, so its centre is a mean and needn't be a level. Weight in a distant band can pull a mark far out, and the centre too.", "Densities of states are of both spins, and are converged to about 5%, except beside narrow peaks and in dips. Those at the Fermi level are averaged over about 0.1 eV, so beside a steep edge they take in its tail.", "The rest of the states lies in shells that aren't named, such as most elements' outer s, or in no orbital, as between the atoms. Most metals' empty p shells aren't projected on, so their neighbours' counts and shares take in part of that weight.", "The empty d shell of Ca is projected on for the shares, and not for the counts.", "The d shell of Ca is wide enough to take in part of the neighbours' states, so its weight at the Fermi level can be too high.", "These states are calculated without spin–orbit coupling, which would split In 5p."], "structure": {"cell": {"a": 8.931, "b": 4.398, "c": 11.705}, "sites": [["Ca", "4c", 0.1877, 0.25, 0.0019], ["Cu", "4c", 0.1112, 0.25, 0.6386], ["In", "4c", 0.0629, 0.25, 0.4132], ["In", "4c", 0.3617, 0.25, 0.2896], ["In", "4c", 0.3927, 0.25, 0.7049]], "relaxed_in": "r²SCAN", "starting_structure": "a calculated one from the Alexandria database"}, "values": {"filled_shells": {"Cu 3d": {"electrons_per_atom": 9.7, "centre_eV": -3.44, "lower_mark_eV": -4.0, "upper_mark_eV": -2.7}, "In 5s": {"electrons_per_atom": 1.2, "centre_eV": -5.53, "lower_mark_eV": -8.8, "upper_mark_eV": -1.6}, "In 5p": {"electrons_per_atom": 2.4, "centre_eV": -3.0, "lower_mark_eV": -7.2, "upper_mark_eV": -0.6}}, "states_at_the_fermi_level_per_eV_per_atom": 0.31, "mean_states_per_eV_per_atom_in_ranges_from_the_fermi_level": {"−1.5 to 0 eV": 0.41, "−0.3 to 0 eV": 0.34, "0 to 0.3 eV": 0.29, "0 to 1.5 eV": 0.35}, "shares_at_the_fermi_level_percent": {"In 5p": 55, "Ca 3d": 22, "In 5s": 12, "Cu 3d": 5, "the rest": 6}, "states_at_the_fermi_level_per_eV_per_atom_of_its_element": {"Ca 3d": 0.33, "Cu 3d": 0.073, "In 5s": 0.063, "In 5p": 0.28}}, "ground_state": {"method": "r²SCAN", "program": "our DFT code", "energy_above_hull_meV_per_atom": 43, "magnetic_order": "none"}, "notes_on_the_results": {"notes": ["Within 1.5 eV of the Fermi level the density of states, per eV and atom and averaged over about 0.1 eV, is highest (0.55) at +1.30 eV. Within 1.5 eV of the Fermi level it is lowest (0.23) at +0.65 eV."]}, "run_times": {"this_property": ["Our DFT code, r²SCAN single point with density of states, 2 runs (20 atoms, 96 k-points, 720-point k-mesh for the density of states): 2.5 to 2.6 min each on 16 vCPUs (Intel Xeon).", "Of these, the runs added for the analysis of the shells (methods run: r²SCAN) used 41 vCPU-minutes.", "Of these, the runs added for the analysis of the Fermi level (methods run: r²SCAN) used 39 vCPU-minutes.", "A calculation may also rest on runs that weren't added for it."]}}